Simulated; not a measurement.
{"step": "WO2Cl2* → WO2Cl* + Cl*", "covered_by": "O*, 15 in the cell, or 12.1 a nm²", "face": "tetragonal WSi₂(112)", "about": "Part of a network of reactions for the thermal atomic layer deposition of WSi2 on itself. The slab was cut from the crystal at rev-vdW-DF2's lattice (a = 3.226, c = 7.858 Å), and is 8.4 Å thick, with its lowest 57% of atoms held and Si outermost. In rev-vdW-DF2 it had the lowest surface energy of 19 endings of 9 low-index faces that aren't polar, each in its smallest cell, at chemical potentials midway between those of the film's equilibria with its two neighbouring solids. In rev-vdW-DF2's tests of this slab with Cl, CO and an adatom, a finer k-mesh than the energies' moved an energy of adsorption by up to 0.005 eV (0.3%), a wider cell (where the site was the same) by 0.04 eV (2.4%), and more held layers by 0.09 eV (5.5%), where the percentages are of those energies' mean size. Its outer atoms shift off their symmetric places, in patterns that lie within 0.02 eV a cell of one another. The film is taken to be this form of the crystal, though it may grow in another, or be amorphous.", "method": "Plane-wave PAW DFT in our DFT code. rev-vdW-DF2 made the structures and vibrations, from starts that learned potentials proposed, and r²SCAN+rVV10, optB88-vdW and RPBE are single points on those structures. optB88-vdW is close kin to rev-vdW-DF2, so their agreement shows little. RPBE has no dispersion, so it binds large fragments too weakly, to the slab and to each other. A star marks what is adsorbed. Energies are electronic, with no zero-point energy unless they say so. PET-MAD ran with D3 dispersion. The slab is W24Si60, with its lowest 48 atoms held, in a cell of 1.24 nm² by 25 Å, with a dipole correction. Its k-mesh is 2×2 shifted for structures and 3×3 for energies, which are extrapolated from a Gaussian smearing of 0.2 eV. Each energy had a search for lower electronic states. rev-vdW-DF2's also tested for a magnet, and the other methods have spin only where it found one. In a bond or a structure the slab's atoms are marked (s) and the layer's (l), and z is from the slab's highest atom under the layer alone. Atoms count as bonded within 1.22 times the sum of their covalent radii plus 0.1 Å, and hollows of different stacking aren't told apart. Wavenumbers are with the slab held still, so by the reduced mass the stretch of a bond to one of its atoms is too low, by up to about half where that atom is much the lighter. The layer is held still too, so the stretch of a heavy atom's bond to one of its light atoms can be several times too low. The layer's copies are spectators, and whatever the equation names is added to them. Every structure has that same count, which stay whole on the slab but are arranged anew, and its energy is taken against the layer alone, as its own search arranged it, which needn't be the lowest way. What is added can squeeze the spectators into the rest of a small cell, which can cost more than on a wide face at this coverage. Only a metal atom that is added, bare or in a complex, may bond to spectators, and not if one of its ligands is their like. Any other bond to one counts as another species, and so as another step. Whether such a layer would form, or last at a process's temperature, isn't tested here. Each reactant and product is at its lowest found, in a cell of its own with the whole layer. But WO2Cl2* was sought by landing the free molecule, so a lower form may lie behind a barrier. A path may pass through such a form, and the values still count from the given one.", "the_layer_alone_in_rev-vdW-DF2": {"copies_by_their_bonds": {"O to 2 Si": 9, "O to 2 Si and 1 W": 6}, "copies_under_a_slab_atom": 3, "it_rebuilds_the_face": "It moves atoms of the slab by up to about 1.4 Å."}, "search": "The learned potential PET-MAD began 18 scans and 40 guesses with the bonds half made, tried tops in 112 further arrangements of the spectators, and refined the lowest. DFT tried 3 of its lowest paths, and a lower one may exist. Moves between sites, of the spectators too, are taken to be faster than the step.", "known_errors": ["Against 15 barriers of small molecules on Ru, Rh, Ir and NiAl, derived from measurements (three are those of functionals that match molecular beams, one of them RPBE), the mean absolute error was 0.41 eV (46% of the mean size) in rev-vdW-DF2, 0.50 (55%) in r²SCAN+rVV10, 0.35 (39%) in optB88-vdW and 0.16 (18%) in RPBE. On average rev-vdW-DF2 put the 7 from the gas 0.56 eV (77%) too low, the 5 splittings on the surface 0.29 eV (31%) too low and the 3 recombinations 0.28 eV (22%) too high. In rev-vdW-DF2, 29 differences between them of over 0.2 eV (0.87 on average) were 58% off, and 86% had the right sign. So rev-vdW-DF2 missed our pass mark (0.2 eV and 25%, with differences under 50% off and 85% right in sign). RPBE met it. Trends between faces are barely tested. No measured case had a halogen, a precursor or a large ligand, or was on Mo or a silicide.", "In all 26 whole reactions that were checked against tabulated enthalpies (of metal halides, carbonyls and RuO₄), all four methods put the way from the gaseous precursor to the film too far uphill, by a mean 1.6 to 1.9 eV a molecule (47% to 57% of the mean size). Their spread doesn't show this error, and how it's shared among the steps is unknown.", "That check is of clean faces. Among spectators only two values were checked, water's binding among O on Ru and CO's barrier to burning among O on Rh (with 0.44 of a layer, against the measured 0.5), and the mean absolute error was 0.18 eV (20% of the mean size) in rev-vdW-DF2, 0.33 (37%) in r²SCAN+rVV10, 0.18 (21%) in optB88-vdW and 0.27 (30%) in RPBE. These are too few for a pass.", "A lower arrangement may exist. A fragment that is no step's reactant has seldom had such a start.", "Of 161 random states and tops on covered faces, a search twice as long from another seed found one lower by over 0.1 eV for 29 (18%), by 1.12 eV at most, and only a higher one for 25. It found one for 1 of the 2 that had none.", "In 14 random cases with no spin in the narrower cells, VASP's r²SCAN+rVV10 gave the saddles' heights over their two ends within 0.008 eV of this program's on average (1.0% of their mean size), and 0.04 eV at worst."], "outcome": "The top is a saddle that was converged on DFT's forces, with a negative curvature along its mode. DFT relaxations from its two sides gave the structures before and after it. Those could stop at 0.05 eV/Å, so either may be a shelf and no true minimum.", "top_above_the_reactants_eV": {"covered": {"rev-vdW-DF2": 1.16, "r²SCAN+rVV10": 1.27, "optB88-vdW": 1.11, "RPBE": 1.3, "range": "0.19 eV, 16% of their mean size (0.16 eV without RPBE)"}, "clean": {"r²SCAN+rVV10": 0.78, "optB88-vdW": 0.74, "RPBE": 0.47}}, "top_above_the_free_molecule_eV": {"covered": {"rev-vdW-DF2": 0.04, "r²SCAN+rVV10": -0.66, "optB88-vdW": -0.13, "RPBE": 2.16, "range": "2.82 eV, 377% of their mean size (0.70 eV without RPBE)", "signs": "differ"}, "clean": {"r²SCAN+rVV10": -2.54, "RPBE": -0.98}}, "rise_of_the_top_from_the_clean_face_eV": {"r²SCAN+rVV10": 1.88, "optB88-vdW": 2.1, "RPBE": 3.14, "signs": "agree"}, "entrance": "PET-MAD pressed the molecule through the layer onto the slab and lifted it off in several ways, and DFT relaxed only the highest point of the lowest one or two, with the height of its centre held and springs that keep its bonds from stretching far, which can raise it. A point whose layer then moved by over 0.8 Å is passed over, so the easiest way in may be lower. It lay 2.8 Å from the slab, and at 4.55 eV against the free molecule in rev-vdW-DF2. It was still 1.2 Å above the layer there, so that energy probably comes from bending the molecule or rearranging the layer, which weren't told apart. It may be a real cost of getting ready to bind, or may be the search's. The layer moved by up to 0.3 Å in that relaxation, so a point further in may lie higher.", "rates": {"about": "By transition-state theory, at kT/h over the highest in free energy of the top and the two sides, with no tunnelling, diffusion or count of equivalent paths. Where two fragments meet, a constant is per site, and is to be multiplied by both coverages. The adsorbate's atoms vibrate harmonically on a rigid slab, with imaginary modes and those under 50 cm⁻¹ raised to that, which understates the entropy of what is loosely bound. They leave out the layer's own vibrations and the entropy of its arrangements. The products apart have no energy here, so no rise to them is counted.", "°C": [200, 300, 400], "forward": {"rev-vdW-DF2_zero_point_change_to_the_top_eV": 0.0, "rev-vdW-DF2_prefactor_over_the_top_at_300_°C_per_s": "1.4e+12", "log10_rate_constant_per_s": {"rev-vdW-DF2": [-0.2, 2.0, 3.5], "r²SCAN+rVV10": [-1.4, 1.0, 2.6], "optB88-vdW": [0.4, 2.4, 3.9], "RPBE": [-1.7, 0.8, 2.4], "range": [2.1, 1.6, 1.5], "range_without_RPBE": [1.8, 1.4, 1.3]}}, "from_the_gas": {"about": "Of an ideal gas that is trapped at every collision, and then either leaves or takes this step, on 15 sites a nm². It assumes a free way to where the path begins, which may be a ready hole in the layer, so the real chance may be orders of magnitude lower.", "collisions_per_site_and_s_at_10_Pa": [4800.0, 4300.0, 4000.0], "log10_chance_per_collision_if_the_way_in_is_free": {"rev-vdW-DF2": [-8.3, -8.1, -7.8], "r²SCAN+rVV10": [-0.9, -1.9, -2.6], "optB88-vdW": [-6.5, -6.5, -6.5], "RPBE": [-30.9, -26.7, -23.7], "range": [30.0, 24.8, 21.1], "range_without_RPBE": [7.4, 6.2, 5.2]}}}, "in_rev-vdW-DF2": {"apart": {"WO2Cl2*": "W to 4 Si and 1 W; Cl to 1 Si; O to 1 Si (×2)", "Cl*": "Cl to 1 Si"}, "along_the_path": {"before": {"eV_against_the_top_on_the_structures_mesh": -1.12, "parting_W1–Cl2_Å": 2.36, "bonded": "W to 4 Si and 1 W; Cl to 1 Si; O to 1 Si (×2)"}, "top": {"eV_against_the_top_on_the_structures_mesh": 0.0, "parting_W1–Cl2_Å": 3.46, "bonded": "W to 3 Si and 1 W; Cl to 1 Si (×2); O to 1 Si (×2)"}, "after": {"eV_against_the_top_on_the_structures_mesh": -0.83, "parting_W1–Cl2_Å": 4.68, "bonded": "W to 4 Si and 1 W; Cl to 1 Si (×2); O to 1 Si (×2)"}}, "at_the_top": {"bonds_to_the_slab_Å": {"W1–W(s)": [2.54], "W1–Si(s)": [2.56, 2.58, 2.59], "Cl2–Si(s)": [2.19], "Cl3–Si(s)": [2.2], "O4–Si(s)": [1.71], "O5–Si(s)": [1.65]}, "own_bonds_Å": {"W1–Cl3": 2.5, "W1–O4": 1.85, "W1–O5": 1.94}, "bader_charge_e": -2.45, "bader_charges_e": {"W1": 1.34, "Cl2": -0.67, "Cl3": -0.6, "O4": -1.23, "O5": -1.3}, "work_function_eV": {"the_layer_alone": 5.66, "with_it": 6.02}, "wavenumbers_cm-1": "48 109 122 135 168 179 235 256 269 278 317 568 633 702 749", "to_the_nearest_spectators_Å": ["O5–O(l) 2.56", "O4–O(l) 2.61", "O5–O(l) 2.68"], "structure_Å": "W1 0.00 0.00 0.82; Cl2 2.99 1.50 1.69; Cl3 1.70 -1.54 1.81; O4 -0.78 1.55 1.47; O5 -0.92 -1.50 1.62; W(s) -0.69 0.03 -1.63; Si(s) -1.85 1.63 0.14; Si(s) -1.85 -1.74 0.28; Si(s) 2.09 1.06 -0.27; Si(s) 2.84 -1.33 -0.05; O(l) -3.36 -1.45 0.85; O(l) -3.32 1.47 0.89; O(l) -1.73 -3.35 -0.15"}}, "notes": ["In RPBE the reactant lies above the free molecule at this structure, so barriers and rates from that state mean little there."], "doubts": ["Some of these results are doubtful; see the notes after them."], "notes_on_the_results": {"doubts": ["WO2Cl2*, with the layer, moves an atom of the slab by about 1.97 Å, so it doesn't simply lie on the face as that was cut.", "In rev-vdW-DF2 4 of 6 starts of WO2Cl2* didn't stay as they were. The lowest of those bonded to a spectator, or changed or pushed off one, 0.07 eV below the given state, which may be short-lived.", "On PET-MAD 12 of 112 starts of WO2Cl2* broke up, so it may split where it reaches the slab, as most of those starts put it in a ready hole in the layer. Its state is only the lowest that stayed whole.", "On PET-MAD 13 of 112 starts of WO2Cl2* on the clean face broke up, so it may split as it lands. Its state is only the lowest that stayed whole.", "Cl*, with the layer, moves an atom of the slab by about 2.02 Å, so it doesn't simply lie on the face as that was cut.", "On a rigid slab the saddle has no imaginary mode, so its lowest one is left out of the rates.", "The top, with the layer, moves an atom of the slab by about 1.6 Å, so it doesn't simply lie on the face as that was cut."]}, "run_times": ["a search for a fragment's layers with the learned potential PET-MAD (113 atoms): 4,256 s on 16 vCPUs (AMD EPYC).", "anneals by molecular dynamics, and relaxations with a learned potential, and not DFT (99 atoms): 131 s on one shared H100.", "relaxations with a learned potential, and not DFT (99 atoms): 2 s on one shared H100.", "rev-vdW-DF2 relaxation of a slab in our DFT code, 3 runs (99 atoms): 73 to 123 s each on 16 vCPUs (AMD EPYC).", "rev-vdW-DF2 single point on a slab in our DFT code, with a search for lower electronic states, 3 runs (99 to 104 atoms): 31 to 557 s each on 16 vCPUs (AMD EPYC, Intel Xeon).", "a search for a fragment's poses with the learned potential PET-MAD (89 atoms): 1,208 s on 16 vCPUs (AMD EPYC).", "a search for a step's saddles with the learned potential PET-MAD, 2 runs (89 to 104 atoms): 828 to 3,033 s each on 16 vCPUs (AMD EPYC, Intel Xeon).", "a search for a fragment's poses among spectators with the learned potential PET-MAD (104 atoms): 1,549 s on 16 vCPUs (AMD EPYC).", "rev-vdW-DF2 search for a saddle and its ends in our DFT code, with the learned potential PET-MAD choosing the steps (104 atoms): 1,003 s on 16 vCPUs (AMD EPYC).", "r²SCAN+rVV10 single point on a slab in our DFT code, with a search for lower electronic states, 2 runs (99 to 104 atoms): 160 to 185 s each on 16 vCPUs (AMD EPYC, Intel Xeon).", "optB88-vdW single point on a slab in our DFT code, with a search for lower electronic states, 2 runs (99 to 104 atoms): 53 to 104 s each on 16 vCPUs (AMD EPYC, Intel Xeon).", "RPBE single point on a slab in our DFT code, with a search for lower electronic states, 2 runs (99 to 104 atoms): 61 to 62 s each on 16 vCPUs (AMD EPYC, Intel Xeon).", "rev-vdW-DF2 force constants of an adsorbate by finite differences in our DFT code (104 atoms): 785 s on 16 vCPUs (Intel Xeon)."]}